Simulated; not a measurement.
{"formula": "K2ZrO3", "space_group": "Pnma", "property": "elastic stiffness", "method": {"name": "r²SCAN, from the stresses under strains of about 1% with the atoms relaxed, at 0 K", "program": "dft", "known_error": "In our tests of r²SCAN on semiconductors and insulators without moments, the bulk modulus was typically 6% from the measured one (167 crystals), and the shear modulus 4%, mostly too high (57)."}, "notes": ["The constants are the independent ones, in Voigt's notation, with x along a and y in the plane of a and b.", "The first three moduli are a polycrystal's, as Hill's means of Reuss's and Voigt's bounds, and they give the sound speeds and the Debye temperature. The hydrostatic bulk modulus is a single crystal's, in the limit of zero pressure. The minimum conductivity is Cahill's estimate of what vibrations alone would carry in the same solid fully disordered, at high temperature, and isn't the crystal's.", "An elastically stable crystal can still have unstable vibrations.", "The remaining notes are on the crystal's structure and ground state.", "The gap in r²SCAN is typically 20 to 30% too narrow, by our tests."], "values": {"bulk_modulus_GPa": 50.3, "shear_modulus_GPa": 25.0, "young_modulus_GPa": 64.4, "poisson_ratio": 0.29, "elastically_stable": true, "elastic_constants_GPa": {"C11": 147, "C12": 14.4, "C13": 33.2, "C22": 88.8, "C23": 36.0, "C33": 63.2, "C44": 19.8, "C55": 30.4, "C66": 16.2}, "density_g_per_cm3": 3.38, "hydrostatic_bulk_modulus_GPa": 48.8, "bulk_modulus_bounds_GPa": [48.8, 51.8], "shear_modulus_bounds_GPa": [22.5, 27.6], "universal_anisotropy_index": 1.2, "bulk_over_shear_modulus": 2.01, "young_moduli_along_x_y_z_GPa": [129, 68.1, 43.4], "linear_compressibilities_along_x_y_z_per_TPa": [3.9, 6.56, 10.0], "longitudinal_sound_speed_km_per_s": 4.98, "transverse_sound_speed_km_per_s": 2.72, "mean_sound_speed_km_per_s": 3.04, "debye_temperature_K": 346, "minimum_lattice_thermal_conductivity_W_per_m_K": 0.85}, "measured": ["Measured: density 3.3 g/cm³ (single crystal, X-ray density, X-ray diffraction)."], "structure": {"cell": {"a": 5.882, "b": 10.449, "c": 6.955}, "sites": [["K", "8d", 0.2337, 0.0857, 0.1135], ["Zr", "4c", 0.2774, 0.25, 0.6585], ["O", "4c", 0.3419, 0.25, 0.3899], ["O", "8d", 0.0149, 0.1214, 0.7293]], "relaxed_in": "r²SCAN", "starting_structure": "a measured one from the Crystallography Open Database"}, "ground_state": {"method": "r²SCAN", "program": "dft", "energy_above_hull_meV_per_atom": 0, "magnetic_order": "none"}, "run_times": {"this_property": ["r²SCAN relaxation in a fixed cell for the elastic constants, 2 runs (24 atoms, 48 k-points, 5 steps): 3 to 4 s each on one H100 GPU.", "r²SCAN relaxation in a fixed cell for the elastic constants, 2 runs (24 atoms, 48 k-points, 5 steps): 13 to 16 s each on 16 vCPUs (AMD EPYC).", "r²SCAN relaxation in a fixed cell for the elastic constants, 3 runs (24 atoms, 48 k-points): from 37 s (4 steps) to 98 s (5 steps) on 4 vCPUs (Intel Xeon), summing to 2.9 min.", "Together these used 19 vCPU-minutes and 8 s of an H100."]}}